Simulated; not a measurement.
{"formula": "Rh2O3", "space_group": "R-3c", "property": "relaxed structure and ground state", "method": {"name": "r²SCAN+D4", "program": "dft", "in_general": "The crystal is relaxed with density functional theory in a plane-wave PAW code, using r²SCAN+D4, with spin. That is r²SCAN, a meta-GGA functional, with the D4 correction for dispersion forces. DFT starts from a learned potential's guess (PET-MAD or PET-OMat) where that lies near the starting structure, and from the starting structure too where the guess goes far. A few collinear magnetic orders are tried wherever a moment survives, and the relaxation keeps the starting symmetry unless such an order lowers it. All this is at 0 K, for perfectly ordered crystals, without zero-point energy, spin–orbit coupling or a Hubbard U. D4 adds an attraction between pairs of atoms, whose strength goes by their elements, their numbers of neighbours and their estimated charges, and a term for triples. For many elements the pairs' strength can change abruptly with the number of neighbours, which put steps of up to 40 meV per atom in the energies of their measured crystals as we scaled the cells. Such steps turned up with Be, Na, Mg, K, Ca, Cr, Mn, Fe, Co, Ni, Rb, Sr, Tc, Ru, Pd, In, Sn, Cs, Ba, Eu, Re, Os, Tl and Pb, though seldom with some of them. Smaller ones, of up to about 7 meV per atom, also turned up with some of the other elements, most often Mo and W."}, "values": {"volume_Å3_per_atom": 10.5, "density_g_per_cm3": 8.03, "formation_energy_eV_per_atom": -0.914, "band_gap_eV": 0.99, "least_direct_gap_eV": 1.22, "magnetic_order": "none"}, "structure": {"cell": {"a": 5.127, "c": 13.832}, "sites": [["Rh", "12c", 0, 0, 0.1509], ["O", "18e", 0.3, 0, 0.25]], "relaxed_in": "r²SCAN+D4", "starting_structure": "a calculated one from the Materials Project", "before_relaxation": {"space_group": "R-3c", "cell": {"a": 5.143, "c": 13.887}, "sites": [["Rh", "12c", 0, 0, 0.1508], ["O", "18e", 0.2999, 0, 0.25]]}}, "notes_on_the_results": {"notes": ["Relaxed Rh₂O₃: space group R-3c, 10 atoms in the primitive cell, 10.50 Å³ per atom, 8.03 g/cm³", "Neighbours: Rh has 6 O (3 at 2.03 and 3 at 2.06 Å) [RhO₆ octahedron, angles 81 to 100°]. O has 4 Rh (2 at 2.03 and 2 at 2.06 Å). The shortest Rh–Rh distance is 2.74 Å.", "Formation energy: −0.914 eV per atom, from fcc Rh (space group Fm-3m) and O₂ molecules.", "Magnetism: no moments survive from a start with parallel spins.", "Band gap (r²SCAN+D4): 0.99 eV, indirect, from Γ to the zone-boundary point k = (0, 0.5, 1). The least direct gap is 1.22 eV, at a point near k = (0, 0.22, 0.27). Here k is in the reciprocal axes of the conventional cell."]}, "run_times": {"this_calculation": ["r²SCAN+D4 single point, 3 runs (10 atoms): from 8 s (432 k-points) to 13 s (108 k-points, spin-polarised) on 4 vCPUs (Intel Xeon), summing to 31 s.", "r²SCAN+D4 relaxation (10 atoms, 6×6×6 k-mesh, 7 steps): 21 s on 4 vCPUs (AMD EPYC).", "r²SCAN+D4 single point with band energies, 3 runs (10 atoms, 6×6×6 k-mesh): from 7 s (bands at 30 k-points) to 12 s (bands at 162 k-points) on 4 vCPUs (Intel Xeon), summing to 26 s.", "Together these used 5.2 vCPU-minutes."]}}